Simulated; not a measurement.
{"series": "A molecule breaks one of a surface atom's bonds (the etchant: HF; the proton's relay: none; the atom's end groups: (OCH₃); the atom's bonds to the solid: 3; the kind of bond: one to the solid)", "what_changes": "the surface and its site", "about": "These values are gathered from the members' own records, and the series may have further members that aren't given here. A pair of members is compared in the methods that have both. The methods disagree on it if two put it in opposite orders, each by more than any stated margin, and it's otherwise too close to tell if one is within that margin. Signs are counted likewise. A percentage is null where the mean size is within the margin. Agreement between methods doesn't show that they're right.", "quantities": [{"quantity": "the barrier from the lowest earlier minimum on the surface to the saddle, in eV", "methods_and_checks": ["Plane-wave PAW DFT on slabs in VASP 6.6.1, with no zero-point terms. A learned potential proposed the structures, r²SCAN+rVV10 converged them, and any other method is a single point on those. Where 17 saddles from the same search were set against experiments, mostly for small molecules on silicon and metals, r²SCAN+rVV10's energy from the gas was off by 0.38 eV on average (70% of their mean size), and too low in 16. Against seven measured activation energies of eliminations from silanes, halodisilanes and germanes in the gas, r²SCAN+rVV10 with zero-point terms was off by 0.18 eV on average (8%), and missed our mark on the changes between like reactions (0.28 eV off, or about 100% of their mean size). On those molecules ωB97M-V (7%) and CCSD(T) (5%) met our marks. The highest step of one atom's removal didn't predict the measured activation energies of eight whole etches of Si and SiO₂, and missed our mark. Three of those, all by halogens or their atoms, had a stage for which no path to a stable product was found, and the other five were off by 0.8 eV on average (about 80%). These checks, and any counts of repeated searches, are from calculations in our DFT code, another code. The quickest 26 of 28 steps that were searched afresh in both codes had the same sort of outcome, though in one a search found only a part of the path. Their r²SCAN+rVV10 barriers and other energies differed by a mean 0.018 eV (under 2%), and by at most 0.05 eV but for two reaction energies (0.13 and 0.28 eV), whose searches probably found different products. The other 2 weren't compared. RPBE has no dispersion term, so can put a state that dispersion binds, as it does a large adsorbed molecule, far too high. The methods' agreement is therefore also counted without it. A value “on a cluster” is a hybrid's on the slab, corrected to the named method on a cluster that is cut from it, and so isn't independent of that hybrid's."], "members": [{"member": "Ge(100)-(2×1), with one H on each dimer atom; site 1; (*Ge)₂(*GeH)Ge(OCH₃); bond to *GeH (a dimer bond)", "r²SCAN+rVV10": 1.53, "HSE06-D3(BJ)": 1.61, "rev-vdW-DF2": 1.37, "RPBE": 1.48, "ωB97M-V on a cluster": 1.67}, {"member": "Ge(110), with one H on each top Ge atom; site 1; (*Ge)(*GeH)₂Ge(OCH₃); bond to *GeH (a chain bond)", "r²SCAN+rVV10": 2.14, "HSE06-D3(BJ)": 2.37, "rev-vdW-DF2": 2.01, "RPBE": 2.18, "ωB97M-V on a cluster": 2.39}, {"member": "Si(100)-(2×1), with one H on each dimer atom; site 1; (*Si)₂(*SiH)Si(OCH₃); bond to *SiH (a dimer bond)", "note": "Its own record lists a doubt.", "r²SCAN+rVV10": 1.62, "HSE06-D3(BJ)": 1.78, "rev-vdW-DF2": 1.51, "RPBE": 1.62, "ωB97M-V on a cluster": 1.78}, {"member": "Si(110), with one H on each top Si atom; site 1; (*Si)(*SiH)₂Si(OCH₃); bond to *SiH (a chain bond)", "r²SCAN+rVV10": 1.8, "CCSD(T) on a cluster": 2.15, "HSE06-D3(BJ)": 1.99, "rev-vdW-DF2": 1.7, "RPBE": 1.86, "ωB97M-V on a cluster": 1.98}, {"member": "Si(111), with one H on each top Si atom; site 1; (*Si)₃Si(OCH₃); bond to *Si (a back bond)", "r²SCAN+rVV10": 1.9, "CCSD(T) on a cluster": 2.29, "HSE06-D3(BJ)": 2.15, "rev-vdW-DF2": 1.85, "RPBE": 2.01, "ωB97M-V on a cluster": 2.14}, {"member": "α-cristobalite SiO₂(101) with 4.9 OCH₃ per nm²; site 1; (*O)₃Si(OCH₃); bond to *O (a back bond)", "r²SCAN+rVV10": 1.37, "CCSD(T) on a cluster": 1.53, "HSE06-D3(BJ)": 1.45, "rev-vdW-DF2": 1.29, "RPBE": 1.45, "ωB97M-V on a cluster": 1.42}, {"member": "α-cristobalite SiO₂(101) with 4.9 single silanols per nm²; site 1; (*O)₃Si(OCH₃); bond to *O (a back bond)", "r²SCAN+rVV10": 1.61, "CCSD(T) on a cluster": 1.76, "HSE06-D3(BJ)": 1.7, "rev-vdW-DF2": 1.56, "RPBE": 1.66, "ωB97M-V on a cluster": 1.66}, {"member": "β-Si₃N₄(0001) with 6.0 NH₂ and 6.0 NH per nm²; site 1; (*N)₂(*NH)Si(OCH₃); bond to *NH (a back bond)", "note": "Its own record lists a doubt. The bond may stay as a dative one, so this is an addition across it.", "r²SCAN+rVV10": 1.45, "CCSD(T) on a cluster": 1.65, "HSE06-D3(BJ)": 1.55, "rev-vdW-DF2": 1.42, "RPBE": 1.68, "ωB97M-V on a cluster": 1.53}], "agreement": {"margin": 0.03, "all methods but RPBE and ωB97M-V on a cluster and CCSD(T) on a cluster": {"on_each_member's_sign": {"agree": 8, "disagree": 0}, "on_each_pair's_order": {"agree": 26, "disagree": 2}}, "all methods": {"on_each_member's_sign": {"agree": 8, "disagree": 0}, "on_each_pair's_order": {"agree": 22, "disagree": 3, "too_close_to_tell": 3}}, "HSE06-D3(BJ) against r²SCAN+rVV10": {"on_each_member's_sign": {"agree": 8, "disagree": 0}, "on_each_pair's_order": {"agree": 27, "disagree": 0, "too_close_to_tell": 1}, "mean_difference": 0.147, "mean_absolute_difference_as_percent_of_the_mean_size": 8.8, "mean_absolute_difference_in_changes_between_members_as_percent_of_their_mean_size": 27.2}, "rev-vdW-DF2 against r²SCAN+rVV10": {"on_each_member's_sign": {"agree": 8, "disagree": 0}, "on_each_pair's_order": {"agree": 26, "disagree": 1, "too_close_to_tell": 1}, "mean_difference": -0.0888, "mean_absolute_difference_as_percent_of_the_mean_size": 5.3, "mean_absolute_difference_in_changes_between_members_as_percent_of_their_mean_size": 17.8}, "RPBE against r²SCAN+rVV10": {"on_each_member's_sign": {"agree": 8, "disagree": 0}, "on_each_pair's_order": {"agree": 23, "disagree": 2, "too_close_to_tell": 3}, "mean_difference": 0.065, "mean_absolute_difference_as_percent_of_the_mean_size": 4.6, "mean_absolute_difference_in_changes_between_members_as_percent_of_their_mean_size": 31.2}, "ωB97M-V on a cluster against r²SCAN+rVV10": {"on_each_member's_sign": {"agree": 8, "disagree": 0}, "on_each_pair's_order": {"agree": 26, "disagree": 0, "too_close_to_tell": 2}, "mean_difference": 0.144, "mean_absolute_difference_as_percent_of_the_mean_size": 8.6, "mean_absolute_difference_in_changes_between_members_as_percent_of_their_mean_size": 31.6}, "CCSD(T) on a cluster against r²SCAN+rVV10": {"on_each_member's_sign": {"agree": 5, "disagree": 0}, "on_each_pair's_order": {"agree": 10, "disagree": 0}, "mean_difference": 0.25, "mean_absolute_difference_as_percent_of_the_mean_size": 15.4, "mean_absolute_difference_in_changes_between_members_as_percent_of_their_mean_size": 47.5}}}, {"quantity": "the largest rise on the whole way from the reactants to the products, any desorption included, in eV", "methods_and_checks": ["Plane-wave PAW DFT on slabs in VASP 6.6.1, with no zero-point terms. A learned potential proposed the structures, r²SCAN+rVV10 converged them, and any other method is a single point on those. Where 17 saddles from the same search were set against experiments, mostly for small molecules on silicon and metals, r²SCAN+rVV10's energy from the gas was off by 0.38 eV on average (70% of their mean size), and too low in 16. Against seven measured activation energies of eliminations from silanes, halodisilanes and germanes in the gas, r²SCAN+rVV10 with zero-point terms was off by 0.18 eV on average (8%), and missed our mark on the changes between like reactions (0.28 eV off, or about 100% of their mean size). On those molecules ωB97M-V (7%) and CCSD(T) (5%) met our marks. The highest step of one atom's removal didn't predict the measured activation energies of eight whole etches of Si and SiO₂, and missed our mark. Three of those, all by halogens or their atoms, had a stage for which no path to a stable product was found, and the other five were off by 0.8 eV on average (about 80%). These checks, and any counts of repeated searches, are from calculations in our DFT code, another code. The quickest 26 of 28 steps that were searched afresh in both codes had the same sort of outcome, though in one a search found only a part of the path. Their r²SCAN+rVV10 barriers and other energies differed by a mean 0.018 eV (under 2%), and by at most 0.05 eV but for two reaction energies (0.13 and 0.28 eV), whose searches probably found different products. The other 2 weren't compared. RPBE has no dispersion term, so can put a state that dispersion binds, as it does a large adsorbed molecule, far too high. The methods' agreement is therefore also counted without it. A value “on a cluster” is a hybrid's on the slab, corrected to the named method on a cluster that is cut from it, and so isn't independent of that hybrid's."], "members": [{"member": "Ge(100)-(2×1), with one H on each dimer atom; site 1; (*Ge)₂(*GeH)Ge(OCH₃); bond to *GeH (a dimer bond)", "r²SCAN+rVV10": 1.53, "HSE06-D3(BJ)": 1.61, "rev-vdW-DF2": 1.37, "RPBE": 1.48, "ωB97M-V on a cluster": 1.67}, {"member": "Ge(110), with one H on each top Ge atom; site 1; (*Ge)(*GeH)₂Ge(OCH₃); bond to *GeH (a chain bond)", "r²SCAN+rVV10": 2.14, "HSE06-D3(BJ)": 2.37, "rev-vdW-DF2": 2.01, "RPBE": 2.18, "ωB97M-V on a cluster": 2.39}, {"member": "Si(100)-(2×1), with one H on each dimer atom; site 1; (*Si)₂(*SiH)Si(OCH₃); bond to *SiH (a dimer bond)", "note": "Its own record lists a doubt.", "r²SCAN+rVV10": 1.62, "HSE06-D3(BJ)": 1.78, "rev-vdW-DF2": 1.51, "RPBE": 1.62, "ωB97M-V on a cluster": 1.78}, {"member": "Si(110), with one H on each top Si atom; site 1; (*Si)(*SiH)₂Si(OCH₃); bond to *SiH (a chain bond)", "r²SCAN+rVV10": 1.8, "CCSD(T) on a cluster": 2.15, "HSE06-D3(BJ)": 1.99, "rev-vdW-DF2": 1.7, "RPBE": 1.86, "ωB97M-V on a cluster": 1.98}, {"member": "Si(111), with one H on each top Si atom; site 1; (*Si)₃Si(OCH₃); bond to *Si (a back bond)", "r²SCAN+rVV10": 1.9, "CCSD(T) on a cluster": 2.29, "HSE06-D3(BJ)": 2.15, "rev-vdW-DF2": 1.85, "RPBE": 2.01, "ωB97M-V on a cluster": 2.14}, {"member": "α-cristobalite SiO₂(101) with 4.9 OCH₃ per nm²; site 1; (*O)₃Si(OCH₃); bond to *O (a back bond)", "r²SCAN+rVV10": 1.37, "CCSD(T) on a cluster": 1.53, "HSE06-D3(BJ)": 1.45, "rev-vdW-DF2": 1.29, "RPBE": 1.45, "ωB97M-V on a cluster": 1.42}, {"member": "α-cristobalite SiO₂(101) with 4.9 single silanols per nm²; site 1; (*O)₃Si(OCH₃); bond to *O (a back bond)", "r²SCAN+rVV10": 1.61, "CCSD(T) on a cluster": 1.76, "HSE06-D3(BJ)": 1.7, "rev-vdW-DF2": 1.56, "RPBE": 1.66, "ωB97M-V on a cluster": 1.66}, {"member": "β-Si₃N₄(0001) with 6.0 NH₂ and 6.0 NH per nm²; site 1; (*N)₂(*NH)Si(OCH₃); bond to *NH (a back bond)", "note": "Its own record lists a doubt. The bond may stay as a dative one, so this is an addition across it.", "r²SCAN+rVV10": 1.45, "CCSD(T) on a cluster": 1.65, "HSE06-D3(BJ)": 1.55, "rev-vdW-DF2": 1.42, "RPBE": 1.68, "ωB97M-V on a cluster": 1.53}], "agreement": {"margin": 0.03, "all methods but RPBE and ωB97M-V on a cluster and CCSD(T) on a cluster": {"on_each_member's_sign": {"agree": 8, "disagree": 0}, "on_each_pair's_order": {"agree": 26, "disagree": 2}}, "all methods": {"on_each_member's_sign": {"agree": 8, "disagree": 0}, "on_each_pair's_order": {"agree": 22, "disagree": 3, "too_close_to_tell": 3}}, "HSE06-D3(BJ) against r²SCAN+rVV10": {"on_each_member's_sign": {"agree": 8, "disagree": 0}, "on_each_pair's_order": {"agree": 27, "disagree": 0, "too_close_to_tell": 1}, "mean_difference": 0.147, "mean_absolute_difference_as_percent_of_the_mean_size": 8.8, "mean_absolute_difference_in_changes_between_members_as_percent_of_their_mean_size": 27.2}, "rev-vdW-DF2 against r²SCAN+rVV10": {"on_each_member's_sign": {"agree": 8, "disagree": 0}, "on_each_pair's_order": {"agree": 26, "disagree": 1, "too_close_to_tell": 1}, "mean_difference": -0.0888, "mean_absolute_difference_as_percent_of_the_mean_size": 5.3, "mean_absolute_difference_in_changes_between_members_as_percent_of_their_mean_size": 17.8}, "RPBE against r²SCAN+rVV10": {"on_each_member's_sign": {"agree": 8, "disagree": 0}, "on_each_pair's_order": {"agree": 23, "disagree": 2, "too_close_to_tell": 3}, "mean_difference": 0.065, "mean_absolute_difference_as_percent_of_the_mean_size": 4.6, "mean_absolute_difference_in_changes_between_members_as_percent_of_their_mean_size": 31.2}, "ωB97M-V on a cluster against r²SCAN+rVV10": {"on_each_member's_sign": {"agree": 8, "disagree": 0}, "on_each_pair's_order": {"agree": 26, "disagree": 0, "too_close_to_tell": 2}, "mean_difference": 0.144, "mean_absolute_difference_as_percent_of_the_mean_size": 8.6, "mean_absolute_difference_in_changes_between_members_as_percent_of_their_mean_size": 31.6}, "CCSD(T) on a cluster against r²SCAN+rVV10": {"on_each_member's_sign": {"agree": 5, "disagree": 0}, "on_each_pair's_order": {"agree": 10, "disagree": 0}, "mean_difference": 0.25, "mean_absolute_difference_as_percent_of_the_mean_size": 15.4, "mean_absolute_difference_in_changes_between_members_as_percent_of_their_mean_size": 47.5}}}, {"quantity": "the saddle's energy from the gas, in eV", "methods_and_checks": ["Plane-wave PAW DFT on slabs in VASP 6.6.1, with no zero-point terms. A learned potential proposed the structures, r²SCAN+rVV10 converged them, and any other method is a single point on those. Where 17 saddles from the same search were set against experiments, mostly for small molecules on silicon and metals, r²SCAN+rVV10's energy from the gas was off by 0.38 eV on average (70% of their mean size), and too low in 16. Against seven measured activation energies of eliminations from silanes, halodisilanes and germanes in the gas, r²SCAN+rVV10 with zero-point terms was off by 0.18 eV on average (8%), and missed our mark on the changes between like reactions (0.28 eV off, or about 100% of their mean size). On those molecules ωB97M-V (7%) and CCSD(T) (5%) met our marks. The highest step of one atom's removal didn't predict the measured activation energies of eight whole etches of Si and SiO₂, and missed our mark. Three of those, all by halogens or their atoms, had a stage for which no path to a stable product was found, and the other five were off by 0.8 eV on average (about 80%). These checks, and any counts of repeated searches, are from calculations in our DFT code, another code. The quickest 26 of 28 steps that were searched afresh in both codes had the same sort of outcome, though in one a search found only a part of the path. Their r²SCAN+rVV10 barriers and other energies differed by a mean 0.018 eV (under 2%), and by at most 0.05 eV but for two reaction energies (0.13 and 0.28 eV), whose searches probably found different products. The other 2 weren't compared. RPBE has no dispersion term, so can put a state that dispersion binds, as it does a large adsorbed molecule, far too high. The methods' agreement is therefore also counted without it. A value “on a cluster” is a hybrid's on the slab, corrected to the named method on a cluster that is cut from it, and so isn't independent of that hybrid's."], "members": [{"member": "Ge(100)-(2×1), with one H on each dimer atom; site 1; (*Ge)₂(*GeH)Ge(OCH₃); bond to *GeH (a dimer bond)", "r²SCAN+rVV10": 0.92, "HSE06-D3(BJ)": 1.07, "rev-vdW-DF2": 0.8, "RPBE": 1.18, "ωB97M-V on a cluster": 1.12}, {"member": "Ge(110), with one H on each top Ge atom; site 1; (*Ge)(*GeH)₂Ge(OCH₃); bond to *GeH (a chain bond)", "r²SCAN+rVV10": 1.63, "HSE06-D3(BJ)": 1.91, "rev-vdW-DF2": 1.55, "RPBE": 2.0, "ωB97M-V on a cluster": 1.96}, {"member": "Si(100)-(2×1), with one H on each dimer atom; site 1; (*Si)₂(*SiH)Si(OCH₃); bond to *SiH (a dimer bond)", "note": "Its own record lists a doubt.", "r²SCAN+rVV10": 1.12, "HSE06-D3(BJ)": 1.34, "rev-vdW-DF2": 1.05, "RPBE": 1.43, "ωB97M-V on a cluster": 1.35}, {"member": "Si(110), with one H on each top Si atom; site 1; (*Si)(*SiH)₂Si(OCH₃); bond to *SiH (a chain bond)", "r²SCAN+rVV10": 1.42, "CCSD(T) on a cluster": 1.87, "HSE06-D3(BJ)": 1.68, "rev-vdW-DF2": 1.38, "RPBE": 1.81, "ωB97M-V on a cluster": 1.69}, {"member": "Si(111), with one H on each top Si atom; site 1; (*Si)₃Si(OCH₃); bond to *Si (a back bond)", "r²SCAN+rVV10": 1.44, "CCSD(T) on a cluster": 1.92, "HSE06-D3(BJ)": 1.72, "rev-vdW-DF2": 1.41, "RPBE": 1.83, "ωB97M-V on a cluster": 1.75}, {"member": "α-cristobalite SiO₂(101) with 4.9 OCH₃ per nm²; site 1; (*O)₃Si(OCH₃); bond to *O (a back bond)", "r²SCAN+rVV10": 0.81, "CCSD(T) on a cluster": 1.13, "HSE06-D3(BJ)": 1.01, "rev-vdW-DF2": 0.82, "RPBE": 1.3, "ωB97M-V on a cluster": 1.0}, {"member": "α-cristobalite SiO₂(101) with 4.9 single silanols per nm²; site 1; (*O)₃Si(OCH₃); bond to *O (a back bond)", "r²SCAN+rVV10": 0.84, "CCSD(T) on a cluster": 1.1, "HSE06-D3(BJ)": 0.98, "rev-vdW-DF2": 0.85, "RPBE": 1.22, "ωB97M-V on a cluster": 0.97}, {"member": "β-Si₃N₄(0001) with 6.0 NH₂ and 6.0 NH per nm²; site 1; (*N)₂(*NH)Si(OCH₃); bond to *NH (a back bond)", "note": "Its own record lists a doubt. The bond may stay as a dative one, so this is an addition across it.", "r²SCAN+rVV10": 0.59, "CCSD(T) on a cluster": 0.89, "HSE06-D3(BJ)": 0.79, "rev-vdW-DF2": 0.61, "RPBE": 1.13, "ωB97M-V on a cluster": 0.75}], "agreement": {"margin": 0.03, "all methods but RPBE and ωB97M-V on a cluster and CCSD(T) on a cluster": {"on_each_member's_sign": {"agree": 8, "disagree": 0}, "on_each_pair's_order": {"agree": 24, "disagree": 1, "too_close_to_tell": 3}}, "all methods": {"on_each_member's_sign": {"agree": 8, "disagree": 0}, "on_each_pair's_order": {"agree": 24, "disagree": 2, "too_close_to_tell": 2}}, "HSE06-D3(BJ) against r²SCAN+rVV10": {"on_each_member's_sign": {"agree": 8, "disagree": 0}, "on_each_pair's_order": {"agree": 26, "disagree": 0, "too_close_to_tell": 2}, "mean_difference": 0.216, "mean_absolute_difference_as_percent_of_the_mean_size": 19.7, "mean_absolute_difference_in_changes_between_members_as_percent_of_their_mean_size": 14.8}, "rev-vdW-DF2 against r²SCAN+rVV10": {"on_each_member's_sign": {"agree": 8, "disagree": 0}, "on_each_pair's_order": {"agree": 24, "disagree": 1, "too_close_to_tell": 3}, "mean_difference": -0.0375, "mean_absolute_difference_as_percent_of_the_mean_size": 4.3, "mean_absolute_difference_in_changes_between_members_as_percent_of_their_mean_size": 13.6}, "RPBE against r²SCAN+rVV10": {"on_each_member's_sign": {"agree": 8, "disagree": 0}, "on_each_pair's_order": {"agree": 24, "disagree": 2, "too_close_to_tell": 2}, "mean_difference": 0.391, "mean_absolute_difference_as_percent_of_the_mean_size": 35.7, "mean_absolute_difference_in_changes_between_members_as_percent_of_their_mean_size": 23.7}, "ωB97M-V on a cluster against r²SCAN+rVV10": {"on_each_member's_sign": {"agree": 8, "disagree": 0}, "on_each_pair's_order": {"agree": 26, "disagree": 0, "too_close_to_tell": 2}, "mean_difference": 0.228, "mean_absolute_difference_as_percent_of_the_mean_size": 20.8, "mean_absolute_difference_in_changes_between_members_as_percent_of_their_mean_size": 19.6}, "CCSD(T) on a cluster against r²SCAN+rVV10": {"on_each_member's_sign": {"agree": 5, "disagree": 0}, "on_each_pair's_order": {"agree": 8, "disagree": 0, "too_close_to_tell": 2}, "mean_difference": 0.362, "mean_absolute_difference_as_percent_of_the_mean_size": 35.5, "mean_absolute_difference_in_changes_between_members_as_percent_of_their_mean_size": 25.5}}}, {"quantity": "the adsorption energy, in eV", "methods_and_checks": ["Plane-wave PAW DFT on slabs in VASP 6.6.1, with no zero-point terms. A learned potential proposed the structures, r²SCAN+rVV10 converged them, and any other method is a single point on those. Where 17 saddles from the same search were set against experiments, mostly for small molecules on silicon and metals, r²SCAN+rVV10's energy from the gas was off by 0.38 eV on average (70% of their mean size), and too low in 16. Against seven measured activation energies of eliminations from silanes, halodisilanes and germanes in the gas, r²SCAN+rVV10 with zero-point terms was off by 0.18 eV on average (8%), and missed our mark on the changes between like reactions (0.28 eV off, or about 100% of their mean size). On those molecules ωB97M-V (7%) and CCSD(T) (5%) met our marks. The highest step of one atom's removal didn't predict the measured activation energies of eight whole etches of Si and SiO₂, and missed our mark. Three of those, all by halogens or their atoms, had a stage for which no path to a stable product was found, and the other five were off by 0.8 eV on average (about 80%). These checks, and any counts of repeated searches, are from calculations in our DFT code, another code. The quickest 26 of 28 steps that were searched afresh in both codes had the same sort of outcome, though in one a search found only a part of the path. Their r²SCAN+rVV10 barriers and other energies differed by a mean 0.018 eV (under 2%), and by at most 0.05 eV but for two reaction energies (0.13 and 0.28 eV), whose searches probably found different products. The other 2 weren't compared. RPBE has no dispersion term, so can put a state that dispersion binds, as it does a large adsorbed molecule, far too high. The methods' agreement is therefore also counted without it. A value “on a cluster” is a hybrid's on the slab, corrected to the named method on a cluster that is cut from it, and so isn't independent of that hybrid's."], "members": [{"member": "Ge(100)-(2×1), with one H on each dimer atom; site 1; (*Ge)₂(*GeH)Ge(OCH₃); bond to *GeH (a dimer bond)", "r²SCAN+rVV10": -0.61, "HSE06-D3(BJ)": -0.54, "rev-vdW-DF2": -0.57, "RPBE": -0.29, "ωB97M-V on a cluster": -0.54}, {"member": "Ge(110), with one H on each top Ge atom; site 1; (*Ge)(*GeH)₂Ge(OCH₃); bond to *GeH (a chain bond)", "r²SCAN+rVV10": -0.51, "HSE06-D3(BJ)": -0.46, "rev-vdW-DF2": -0.47, "RPBE": -0.19, "ωB97M-V on a cluster": -0.43}, {"member": "Si(100)-(2×1), with one H on each dimer atom; site 1; (*Si)₂(*SiH)Si(OCH₃); bond to *SiH (a dimer bond)", "note": "Its own record lists a doubt.", "r²SCAN+rVV10": -0.5, "HSE06-D3(BJ)": -0.44, "rev-vdW-DF2": -0.47, "RPBE": -0.19, "ωB97M-V on a cluster": -0.43}, {"member": "Si(110), with one H on each top Si atom; site 1; (*Si)(*SiH)₂Si(OCH₃); bond to *SiH (a chain bond)", "r²SCAN+rVV10": -0.38, "CCSD(T) on a cluster": -0.28, "HSE06-D3(BJ)": -0.32, "rev-vdW-DF2": -0.32, "RPBE": -0.04, "ωB97M-V on a cluster": -0.29}, {"member": "Si(111), with one H on each top Si atom; site 1; (*Si)₃Si(OCH₃); bond to *Si (a back bond)", "r²SCAN+rVV10": -0.46, "CCSD(T) on a cluster": -0.37, "HSE06-D3(BJ)": -0.42, "rev-vdW-DF2": -0.44, "RPBE": -0.18, "ωB97M-V on a cluster": -0.4}, {"member": "α-cristobalite SiO₂(101) with 4.9 OCH₃ per nm²; site 1; (*O)₃Si(OCH₃); bond to *O (a back bond)", "r²SCAN+rVV10": -0.56, "CCSD(T) on a cluster": -0.4, "HSE06-D3(BJ)": -0.45, "rev-vdW-DF2": -0.47, "RPBE": -0.15, "ωB97M-V on a cluster": -0.42}, {"member": "α-cristobalite SiO₂(101) with 4.9 single silanols per nm²; site 1; (*O)₃Si(OCH₃); bond to *O (a back bond)", "r²SCAN+rVV10": -0.77, "CCSD(T) on a cluster": -0.66, "HSE06-D3(BJ)": -0.72, "rev-vdW-DF2": -0.7, "RPBE": -0.44, "ωB97M-V on a cluster": -0.69}, {"member": "β-Si₃N₄(0001) with 6.0 NH₂ and 6.0 NH per nm²; site 1; (*N)₂(*NH)Si(OCH₃); bond to *NH (a back bond)", "note": "Its own record lists a doubt. The bond may stay as a dative one, so this is an addition across it.", "r²SCAN+rVV10": -0.86, "CCSD(T) on a cluster": -0.76, "HSE06-D3(BJ)": -0.76, "rev-vdW-DF2": -0.81, "RPBE": -0.54, "ωB97M-V on a cluster": -0.78}], "agreement": {"margin": 0.03, "all methods but RPBE and ωB97M-V on a cluster and CCSD(T) on a cluster": {"on_each_member's_sign": {"agree": 8, "disagree": 0}, "on_each_pair's_order": {"agree": 22, "disagree": 0, "too_close_to_tell": 6}}, "all methods": {"on_each_member's_sign": {"agree": 8, "disagree": 0}, "on_each_pair's_order": {"agree": 22, "disagree": 2, "too_close_to_tell": 4}}, "HSE06-D3(BJ) against r²SCAN+rVV10": {"on_each_member's_sign": {"agree": 8, "disagree": 0}, "on_each_pair's_order": {"agree": 23, "disagree": 0, "too_close_to_tell": 5}, "mean_difference": 0.0675, "mean_absolute_difference_as_percent_of_the_mean_size": 11.6, "mean_absolute_difference_in_changes_between_members_as_percent_of_their_mean_size": 15.1}, "rev-vdW-DF2 against r²SCAN+rVV10": {"on_each_member's_sign": {"agree": 8, "disagree": 0}, "on_each_pair's_order": {"agree": 22, "disagree": 0, "too_close_to_tell": 6}, "mean_difference": 0.05, "mean_absolute_difference_as_percent_of_the_mean_size": 8.6, "mean_absolute_difference_in_changes_between_members_as_percent_of_their_mean_size": 14.4}, "RPBE against r²SCAN+rVV10": {"on_each_member's_sign": {"agree": 8, "disagree": 0}, "on_each_pair's_order": {"agree": 22, "disagree": 2, "too_close_to_tell": 4}, "mean_difference": 0.329, "mean_absolute_difference_as_percent_of_the_mean_size": 56.6, "mean_absolute_difference_in_changes_between_members_as_percent_of_their_mean_size": 20.6}, "ωB97M-V on a cluster against r²SCAN+rVV10": {"on_each_member's_sign": {"agree": 8, "disagree": 0}, "on_each_pair's_order": {"agree": 22, "disagree": 0, "too_close_to_tell": 6}, "mean_difference": 0.0838, "mean_absolute_difference_as_percent_of_the_mean_size": 14.4, "mean_absolute_difference_in_changes_between_members_as_percent_of_their_mean_size": 13.0}, "CCSD(T) on a cluster against r²SCAN+rVV10": {"on_each_member's_sign": {"agree": 5, "disagree": 0}, "on_each_pair's_order": {"agree": 9, "disagree": 0, "too_close_to_tell": 1}, "mean_difference": 0.112, "mean_absolute_difference_as_percent_of_the_mean_size": 18.5, "mean_absolute_difference_in_changes_between_members_as_percent_of_their_mean_size": 11.8}}}, {"quantity": "the reaction energy, in eV", "methods_and_checks": ["Plane-wave PAW DFT on slabs in VASP 6.6.1, with no zero-point terms. A learned potential proposed the structures, r²SCAN+rVV10 converged them, and any other method is a single point on those. Where 17 saddles from the same search were set against experiments, mostly for small molecules on silicon and metals, r²SCAN+rVV10's energy from the gas was off by 0.38 eV on average (70% of their mean size), and too low in 16. Against seven measured activation energies of eliminations from silanes, halodisilanes and germanes in the gas, r²SCAN+rVV10 with zero-point terms was off by 0.18 eV on average (8%), and missed our mark on the changes between like reactions (0.28 eV off, or about 100% of their mean size). On those molecules ωB97M-V (7%) and CCSD(T) (5%) met our marks. The highest step of one atom's removal didn't predict the measured activation energies of eight whole etches of Si and SiO₂, and missed our mark. Three of those, all by halogens or their atoms, had a stage for which no path to a stable product was found, and the other five were off by 0.8 eV on average (about 80%). These checks, and any counts of repeated searches, are from calculations in our DFT code, another code. The quickest 26 of 28 steps that were searched afresh in both codes had the same sort of outcome, though in one a search found only a part of the path. Their r²SCAN+rVV10 barriers and other energies differed by a mean 0.018 eV (under 2%), and by at most 0.05 eV but for two reaction energies (0.13 and 0.28 eV), whose searches probably found different products. The other 2 weren't compared. RPBE has no dispersion term, so can put a state that dispersion binds, as it does a large adsorbed molecule, far too high. The methods' agreement is therefore also counted without it. A value “on a cluster” is a hybrid's on the slab, corrected to the named method on a cluster that is cut from it, and so isn't independent of that hybrid's."], "members": [{"member": "Ge(100)-(2×1), with one H on each dimer atom; site 1; (*Ge)₂(*GeH)Ge(OCH₃); bond to *GeH (a dimer bond)", "r²SCAN+rVV10": -0.59, "HSE06-D3(BJ)": -0.44, "rev-vdW-DF2": -0.48, "RPBE": -0.11, "ωB97M-V on a cluster": -0.61}, {"member": "Ge(110), with one H on each top Ge atom; site 1; (*Ge)(*GeH)₂Ge(OCH₃); bond to *GeH (a chain bond)", "note": "It's to the lowest product found. The path's own is +0.52 eV in r²SCAN+rVV10. ", "r²SCAN+rVV10": 0.34, "HSE06-D3(BJ)": 0.55, "rev-vdW-DF2": 0.45, "RPBE": 1.0}, {"member": "Si(100)-(2×1), with one H on each dimer atom; site 1; (*Si)₂(*SiH)Si(OCH₃); bond to *SiH (a dimer bond)", "note": "Its own record lists a doubt.", "r²SCAN+rVV10": -1.52, "HSE06-D3(BJ)": -1.32, "rev-vdW-DF2": -1.36, "RPBE": -0.91, "ωB97M-V on a cluster": -1.56}, {"member": "Si(110), with one H on each top Si atom; site 1; (*Si)(*SiH)₂Si(OCH₃); bond to *SiH (a chain bond)", "note": "It's to the lowest product found. The path's own is -0.29 eV in r²SCAN+rVV10. ", "r²SCAN+rVV10": -0.42, "HSE06-D3(BJ)": -0.24, "rev-vdW-DF2": -0.28, "RPBE": 0.26}, {"member": "Si(111), with one H on each top Si atom; site 1; (*Si)₃Si(OCH₃); bond to *Si (a back bond)", "note": "It's to the lowest product found. The path's own is -0.58 eV in r²SCAN+rVV10. ", "r²SCAN+rVV10": -0.64, "HSE06-D3(BJ)": -0.42, "rev-vdW-DF2": -0.53, "RPBE": -0.11}, {"member": "α-cristobalite SiO₂(101) with 4.9 OCH₃ per nm²; site 1; (*O)₃Si(OCH₃); bond to *O (a back bond)", "note": "It's to the lowest product found, which is at another bond or site than the path. The path's own is +0.28 eV in r²SCAN+rVV10. ", "r²SCAN+rVV10": -0.48, "HSE06-D3(BJ)": -0.27, "rev-vdW-DF2": -0.34, "RPBE": 0.2}, {"member": "α-cristobalite SiO₂(101) with 4.9 single silanols per nm²; site 1; (*O)₃Si(OCH₃); bond to *O (a back bond)", "note": "It's to the lowest product found, which is at another bond or site than the path. The path's own is +0.20 eV in r²SCAN+rVV10. ", "r²SCAN+rVV10": -0.51, "HSE06-D3(BJ)": -0.37, "rev-vdW-DF2": -0.42, "RPBE": -0.08}, {"member": "β-Si₃N₄(0001) with 6.0 NH₂ and 6.0 NH per nm²; site 1; (*N)₂(*NH)Si(OCH₃); bond to *NH (a back bond)", "note": "Its own record lists a doubt. The bond may stay as a dative one, so this is an addition across it. It's to the lowest product found. The path's own is +0.31 eV in r²SCAN+rVV10. ", "r²SCAN+rVV10": 0.08, "HSE06-D3(BJ)": 0.28, "rev-vdW-DF2": 0.16, "RPBE": 0.61}], "agreement": {"margin": 0.03, "all methods but RPBE and ωB97M-V on a cluster": {"on_each_member's_sign": {"agree": 8, "disagree": 0}, "on_each_pair's_order": {"agree": 25, "disagree": 0, "too_close_to_tell": 3}}, "all methods": {"on_each_member's_sign": {"agree": 6, "disagree": 2}, "on_each_pair's_order": {"agree": 23, "disagree": 0, "too_close_to_tell": 5}}, "HSE06-D3(BJ) against r²SCAN+rVV10": {"on_each_member's_sign": {"agree": 8, "disagree": 0}, "on_each_pair's_order": {"agree": 25, "disagree": 0, "too_close_to_tell": 3}, "mean_difference": 0.189, "mean_absolute_difference_as_percent_of_the_mean_size": 33.0, "mean_absolute_difference_in_changes_between_members_as_percent_of_their_mean_size": 5.5}, "rev-vdW-DF2 against r²SCAN+rVV10": {"on_each_member's_sign": {"agree": 8, "disagree": 0}, "on_each_pair's_order": {"agree": 27, "disagree": 0, "too_close_to_tell": 1}, "mean_difference": 0.117, "mean_absolute_difference_as_percent_of_the_mean_size": 20.5, "mean_absolute_difference_in_changes_between_members_as_percent_of_their_mean_size": 5.2}, "RPBE against r²SCAN+rVV10": {"on_each_member's_sign": {"agree": 6, "disagree": 2}, "on_each_pair's_order": {"agree": 24, "disagree": 0, "too_close_to_tell": 4}, "mean_difference": 0.575, "mean_absolute_difference_as_percent_of_the_mean_size": 100.4, "mean_absolute_difference_in_changes_between_members_as_percent_of_their_mean_size": 18.8}, "ωB97M-V on a cluster against r²SCAN+rVV10": {"on_each_member's_sign": {"agree": 2, "disagree": 0}, "on_each_pair's_order": {"agree": 1, "disagree": 0}, "mean_difference": -0.03, "mean_absolute_difference_as_percent_of_the_mean_size": 2.8, "mean_absolute_difference_in_changes_between_members_as_percent_of_their_mean_size": 2.2}}}]}